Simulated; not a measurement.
{"formula": "La2MgRh4Si3", "space_group": "P-4m2", "property": "electric field gradients and quadrupole couplings", "method": {"name": "r²SCAN", "program": "dft", "known_error": "In our tests on 74 crystals, 83 quadrupole couplings of various elements lay typically 10% from the measured ones, and within 25% four times in five, though small ones can be far off."}, "notes": ["The gradients are for atoms at rest. Vzz is the tensor's principal value of largest size. A coupling is the size of eQVzz/h, for the isotope's tabulated quadrupole moment Q (Stone, IAEA, INDC(NDS)-0833, 2021). A site's number counts its element's sites in the structure's order."], "values": {"sites": {"La": {"Vzz_1e21_V_per_m2": -6.39, "asymmetry": 0.79, "Vzz_axis": "at right angles to c", "isotope": "139La", "quadrupole_coupling_size_MHz": 31.8, "highest_NQR_line_MHz": 6.37}, "Mg": {"Vzz_1e21_V_per_m2": 0.59, "asymmetry": 0.0, "isotope": "25Mg", "quadrupole_coupling_size_MHz": 2.85, "highest_NQR_line_MHz": 0.856}, "Rh1": {"Vzz_1e21_V_per_m2": 1.31, "asymmetry": 0.0}, "Rh2": {"Vzz_1e21_V_per_m2": 1.5, "asymmetry": 0.0}, "Rh3": {"Vzz_1e21_V_per_m2": 11.7, "asymmetry": 0.06}, "Si1": {"Vzz_1e21_V_per_m2": -1.15, "asymmetry": 0.0}, "Si2": {"Vzz_1e21_V_per_m2": -1.68, "asymmetry": 0.22}}}, "structure": {"cell": {"a": 4.172, "c": 10.353}, "sites": [["La", "2g", 0, 0.5, 0.2512], ["Mg", "1a", 0, 0, 0], ["Rh", "1c", 0.5, 0.5, 0.5], ["Rh", "1d", 0, 0, 0.5], ["Rh", "2g", 0, 0.5, 0.8571], ["Si", "1b", 0.5, 0.5, 0], ["Si", "2g", 0, 0.5, 0.62]], "relaxed_in": "r²SCAN", "starting_structure": "a calculated one from the Alexandria database"}, "ground_state": {"method": "r²SCAN", "program": "dft", "energy_above_hull_meV_per_atom": 11, "magnetic_order": "none"}, "notes_on_the_results": {"notes": ["At Mg, Rh1, Rh2, Rh3, Si1 and Si2, a coarser mesh of k-points may change the gradient by up to a quarter, or by 0.04 × 10²¹ V/m² where it is small."]}, "run_times": {"this_property": ["r²SCAN single point with electric field gradients (10 atoms, 2,250 k-points): 24 s on 16 vCPUs (AMD EPYC).", "r²SCAN single point with electric field gradients (10 atoms, 1,014 k-points): 38 s on 4 vCPUs (AMD EPYC).", "Together these used 8.9 vCPU-minutes."]}}